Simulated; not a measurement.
{"series": "A free film of body-centred tetragonal (P4₂/mnm) GaN with (100) faces, 6 layers of cations thick, in a 2×1 cell, at its crystal's own lattice, with n × (H2O taken up) on each face of the cell", "what_changes": "the number n", "about": "These values are gathered from the members' own records, and the series may have further members that aren't given here. A pair of members is compared in the methods that have both. The methods disagree on it if two put it in opposite orders, each by more than any stated margin, and it's otherwise too close to tell if one is within that margin. Signs are counted likewise. A percentage is null where the mean size is within the margin. Agreement between methods doesn't show that they're right.", "quantities": [{"quantity": "the mean surface energy of its two faces, against free H2O at 0 K, in J/m²", "methods_and_checks": ["Single points, in VASP unless another code is named, on r²SCAN+rVV10 structures that the learned potential PET-MAD searched, at 0 K with static nuclei. One-shot HSE06 is HSE06's energy and levels on r²SCAN+rVV10's orbitals, without self-consistency. r²SCAN+rVV10's adsorption energies of water, with no vibrations, against 10 heats measured on oxides' powders: 39% off on average (our mark is 25%), and 10 are too large in size; the changes between them are 59% off (mark 50%), and 26 of 33 go the right way. This missed our marks. r²SCAN+rVV10's adsorption energies of water and ammonia, with no vibrations, against 6 from thermal desorption off single faces of TiO2 and MgO: 24% off on average (our mark is 25%), and 5 are too large in size; the changes between them are 40% off (mark 50%), and 6 of 6 go the right way. This met our marks. r²SCAN+rVV10's surface energies with water, against 7 measured on powders: 62% off on average (our mark is 25%), and 0 are too large in size; the changes between them are 92% off (mark 50%), and 13 of 17 go the right way. This missed our marks. A search with twice the effort, from another seed, found a lower form, by over 0.02 J/m², in 3 of 34 films with an ending or moved ions that keep their phase. The largest gain was 0.09 J/m², or 8% of their mean surface energy. The records give the forms so found, but a film with no such start may have missed as much."], "members": [{"member": "n = 2", "note": "It lies on another cut of the crystal than the one that breaks the fewest bonds, on which it ended higher or left its phase. Its cut leaves part of a rumpled layer on each face, so each of its layers here joins parts of two. Like films may lie on either cut, and a difference between them can be mainly due to that. The bare film that its change counts from lies on another cut of the crystal, so that change includes rearranging the film from one cut to the other.", "r²SCAN+rVV10": -0.557, "r²SCAN": -0.652, "PBEsol": -0.584, "LDA": -0.715, "one-shot HSE06": -0.534}, {"member": "n = 4", "r²SCAN+rVV10": -1.5, "r²SCAN": -1.435, "PBEsol": -1.268, "LDA": -1.8, "one-shot HSE06": -1.116}], "agreement": {"margin": 0.02, "all methods": {"on_each_member's_sign": {"agree": 2, "disagree": 0}, "on_each_pair's_order": {"agree": 1, "disagree": 0}}, "r²SCAN against r²SCAN+rVV10": {"on_each_member's_sign": {"agree": 2, "disagree": 0}, "on_each_pair's_order": {"agree": 1, "disagree": 0}, "mean_difference": -0.015, "mean_absolute_difference_as_percent_of_the_mean_size": 7.8, "mean_absolute_difference_in_changes_between_members_as_percent_of_their_mean_size": 17.0}, "PBEsol against r²SCAN+rVV10": {"on_each_member's_sign": {"agree": 2, "disagree": 0}, "on_each_pair's_order": {"agree": 1, "disagree": 0}, "mean_difference": 0.103, "mean_absolute_difference_as_percent_of_the_mean_size": 12.6, "mean_absolute_difference_in_changes_between_members_as_percent_of_their_mean_size": 27.5}, "LDA against r²SCAN+rVV10": {"on_each_member's_sign": {"agree": 2, "disagree": 0}, "on_each_pair's_order": {"agree": 1, "disagree": 0}, "mean_difference": -0.229, "mean_absolute_difference_as_percent_of_the_mean_size": 22.3, "mean_absolute_difference_in_changes_between_members_as_percent_of_their_mean_size": 15.1}, "one-shot HSE06 against r²SCAN+rVV10": {"on_each_member's_sign": {"agree": 2, "disagree": 0}, "on_each_pair's_order": {"agree": 1, "disagree": 0}, "mean_difference": 0.203, "mean_absolute_difference_as_percent_of_the_mean_size": 19.8, "mean_absolute_difference_in_changes_between_members_as_percent_of_their_mean_size": 38.3}}}, {"quantity": "the film's energy over the compound's usual crystal, against free H2O at 0 K, in meV per cation", "methods_and_checks": ["Single points, in VASP unless another code is named, on r²SCAN+rVV10 structures that the learned potential PET-MAD searched, at 0 K with static nuclei. One-shot HSE06 is HSE06's energy and levels on r²SCAN+rVV10's orbitals, without self-consistency. r²SCAN+rVV10's adsorption energies of water, with no vibrations, against 10 heats measured on oxides' powders: 39% off on average (our mark is 25%), and 10 are too large in size; the changes between them are 59% off (mark 50%), and 26 of 33 go the right way. This missed our marks. r²SCAN+rVV10's adsorption energies of water and ammonia, with no vibrations, against 6 from thermal desorption off single faces of TiO2 and MgO: 24% off on average (our mark is 25%), and 5 are too large in size; the changes between them are 40% off (mark 50%), and 6 of 6 go the right way. This met our marks. r²SCAN+rVV10's surface energies with water, against 7 measured on powders: 62% off on average (our mark is 25%), and 0 are too large in size; the changes between them are 92% off (mark 50%), and 13 of 17 go the right way. This missed our marks. A search with twice the effort, from another seed, found a lower form, by over 0.02 J/m², in 3 of 34 films with an ending or moved ions that keep their phase. The largest gain was 0.09 J/m², or 8% of their mean surface energy. The records give the forms so found, but a film with no such start may have missed as much."], "members": [{"member": "n = 2", "note": "It lies on another cut of the crystal than the one that breaks the fewest bonds, on which it ended higher or left its phase. Its cut leaves part of a rumpled layer on each face, so each of its layers here joins parts of two. Like films may lie on either cut, and a difference between them can be mainly due to that. The bare film that its change counts from lies on another cut of the crystal, so that change includes rearranging the film from one cut to the other.", "r²SCAN+rVV10": 24.8, "r²SCAN": -5.5, "PBEsol": 8.2, "LDA": -4.8, "one-shot HSE06": 7.2}, {"member": "n = 4", "r²SCAN+rVV10": -146.1, "r²SCAN": -147.4, "PBEsol": -115.8, "LDA": -201.5, "one-shot HSE06": -98.3}], "agreement": {"margin": 3.0, "all methods": {"on_each_member's_sign": {"agree": 1, "disagree": 1}, "on_each_pair's_order": {"agree": 1, "disagree": 0}}, "r²SCAN against r²SCAN+rVV10": {"on_each_member's_sign": {"agree": 1, "disagree": 1}, "on_each_pair's_order": {"agree": 1, "disagree": 0}, "mean_difference": -15.8, "mean_absolute_difference_as_percent_of_the_mean_size": 18.5, "mean_absolute_difference_in_changes_between_members_as_percent_of_their_mean_size": 17.0}, "PBEsol against r²SCAN+rVV10": {"on_each_member's_sign": {"agree": 2, "disagree": 0}, "on_each_pair's_order": {"agree": 1, "disagree": 0}, "mean_difference": 6.85, "mean_absolute_difference_as_percent_of_the_mean_size": 27.4, "mean_absolute_difference_in_changes_between_members_as_percent_of_their_mean_size": 27.4}, "LDA against r²SCAN+rVV10": {"on_each_member's_sign": {"agree": 1, "disagree": 1}, "on_each_pair's_order": {"agree": 1, "disagree": 0}, "mean_difference": -42.5, "mean_absolute_difference_as_percent_of_the_mean_size": 49.7, "mean_absolute_difference_in_changes_between_members_as_percent_of_their_mean_size": 15.1}, "one-shot HSE06 against r²SCAN+rVV10": {"on_each_member's_sign": {"agree": 2, "disagree": 0}, "on_each_pair's_order": {"agree": 1, "disagree": 0}, "mean_difference": 15.1, "mean_absolute_difference_as_percent_of_the_mean_size": 38.3, "mean_absolute_difference_in_changes_between_members_as_percent_of_their_mean_size": 38.3}}}, {"quantity": "the film's gap, in eV", "methods_and_checks": ["Single points, in VASP unless another code is named, on r²SCAN+rVV10 structures that the learned potential PET-MAD searched, at 0 K with static nuclei. One-shot HSE06 is HSE06's energy and levels on r²SCAN+rVV10's orbitals, without self-consistency. The crystals' ionisation energies in HSE06, one-shot or self-consistent, against 9 from photoemission on oxides and GaN: 7% off on average (our mark is 10%), and 3 are too large in size; the changes between them are 71% off (mark 50%), and 24 of 27 go the right way. This missed our marks. A search with twice the effort, from another seed, found a lower form, by over 0.02 J/m², in 3 of 34 films with an ending or moved ions that keep their phase. The largest gain was 0.09 J/m², or 8% of their mean surface energy. The records give the forms so found, but a film with no such start may have missed as much. With hydrogen on the faces, the levels depend on which of several nearly tied arrangements is lowest. In 33 of our first 94 watered films with several forms, those within 0.1 eV of each other differed by over 0.5 eV in the vacuum's step, and by up to 1.9 eV, or 30% of an ionisation energy. One-shot gaps are wider than self-consistent ones by 10% in TiO2, 32% in CeO2, and within 5% of them in our other compounds that had both."], "members": [{"member": "n = 2", "note": "It lies on another cut of the crystal than the one that breaks the fewest bonds, on which it ended higher or left its phase. Its cut leaves part of a rumpled layer on each face, so each of its layers here joins parts of two. Like films may lie on either cut, and a difference between them can be mainly due to that. The bare film that its change counts from lies on another cut of the crystal, so that change includes rearranging the film from one cut to the other.", "r²SCAN+rVV10": 2.47, "one-shot HSE06": 3.32}, {"member": "n = 4", "r²SCAN+rVV10": 2.35, "one-shot HSE06": 3.21}], "agreement": {"margin": 0.05, "one-shot HSE06 against r²SCAN+rVV10": {"on_each_member's_sign": {"agree": 2, "disagree": 0}, "on_each_pair's_order": {"agree": 1, "disagree": 0}, "mean_difference": 0.855, "mean_absolute_difference_as_percent_of_the_mean_size": 35.5, "mean_absolute_difference_in_changes_between_members_as_percent_of_their_mean_size": 8.3}}}, {"quantity": "the crystal's ionisation energy through the film's faces, as their mean, in eV", "methods_and_checks": ["Single points, in VASP unless another code is named, on r²SCAN+rVV10 structures that the learned potential PET-MAD searched, at 0 K with static nuclei. One-shot HSE06 is HSE06's energy and levels on r²SCAN+rVV10's orbitals, without self-consistency. The crystals' ionisation energies in HSE06, one-shot or self-consistent, against 9 from photoemission on oxides and GaN: 7% off on average (our mark is 10%), and 3 are too large in size; the changes between them are 71% off (mark 50%), and 24 of 27 go the right way. This missed our marks. A search with twice the effort, from another seed, found a lower form, by over 0.02 J/m², in 3 of 34 films with an ending or moved ions that keep their phase. The largest gain was 0.09 J/m², or 8% of their mean surface energy. The records give the forms so found, but a film with no such start may have missed as much. With hydrogen on the faces, the levels depend on which of several nearly tied arrangements is lowest. In 33 of our first 94 watered films with several forms, those within 0.1 eV of each other differed by over 0.5 eV in the vacuum's step, and by up to 1.9 eV, or 30% of an ionisation energy. One-shot gaps are wider than self-consistent ones by 10% in TiO2, 32% in CeO2, and within 5% of them in our other compounds that had both."], "members": [{"member": "n = 2", "note": "It lies on another cut of the crystal than the one that breaks the fewest bonds, on which it ended higher or left its phase. Its cut leaves part of a rumpled layer on each face, so each of its layers here joins parts of two. Like films may lie on either cut, and a difference between them can be mainly due to that. The bare film that its change counts from lies on another cut of the crystal, so that change includes rearranging the film from one cut to the other.", "r²SCAN+rVV10": 5.34, "one-shot HSE06": 5.88}, {"member": "n = 4", "r²SCAN+rVV10": 4.42, "one-shot HSE06": 4.96}], "agreement": {"margin": 0.05, "one-shot HSE06 against r²SCAN+rVV10": {"on_each_member's_sign": {"agree": 2, "disagree": 0}, "on_each_pair's_order": {"agree": 1, "disagree": 0}, "mean_difference": 0.54, "mean_absolute_difference_as_percent_of_the_mean_size": 11.1, "mean_absolute_difference_in_changes_between_members_as_percent_of_their_mean_size": 0.0}}}, {"quantity": "the energy of the change from the bare film, against free H2O at 0 K, in eV for each (H2O taken up)", "methods_and_checks": ["Single points, in VASP unless another code is named, on r²SCAN+rVV10 structures that the learned potential PET-MAD searched, at 0 K with static nuclei. One-shot HSE06 is HSE06's energy and levels on r²SCAN+rVV10's orbitals, without self-consistency. r²SCAN+rVV10's adsorption energies of water, with no vibrations, against 10 heats measured on oxides' powders: 39% off on average (our mark is 25%), and 10 are too large in size; the changes between them are 59% off (mark 50%), and 26 of 33 go the right way. This missed our marks. r²SCAN+rVV10's adsorption energies of water and ammonia, with no vibrations, against 6 from thermal desorption off single faces of TiO2 and MgO: 24% off on average (our mark is 25%), and 5 are too large in size; the changes between them are 40% off (mark 50%), and 6 of 6 go the right way. This met our marks. r²SCAN+rVV10's surface energies with water, against 7 measured on powders: 62% off on average (our mark is 25%), and 0 are too large in size; the changes between them are 92% off (mark 50%), and 13 of 17 go the right way. This missed our marks. A search with twice the effort, from another seed, found a lower form, by over 0.02 J/m², in 3 of 34 films with an ending or moved ions that keep their phase. The largest gain was 0.09 J/m², or 8% of their mean surface energy. The records give the forms so found, but a film with no such start may have missed as much."], "members": [{"member": "n = 2", "note": "It lies on another cut of the crystal than the one that breaks the fewest bonds, on which it ended higher or left its phase. Its cut leaves part of a rumpled layer on each face, so each of its layers here joins parts of two. Like films may lie on either cut, and a difference between them can be mainly due to that. The bare film that its change counts from lies on another cut of the crystal, so that change includes rearranging the film from one cut to the other.", "r²SCAN+rVV10": -2.228, "r²SCAN": -2.119, "PBEsol": -1.953, "LDA": -2.223, "one-shot HSE06": -1.888}, {"member": "n = 4", "r²SCAN+rVV10": -1.626, "r²SCAN": -1.485, "PBEsol": -1.349, "LDA": -1.702, "one-shot HSE06": -1.261}], "agreement": {"margin": 0.03, "all methods": {"on_each_member's_sign": {"agree": 2, "disagree": 0}, "on_each_pair's_order": {"agree": 1, "disagree": 0}}, "r²SCAN against r²SCAN+rVV10": {"on_each_member's_sign": {"agree": 2, "disagree": 0}, "on_each_pair's_order": {"agree": 1, "disagree": 0}, "mean_difference": 0.125, "mean_absolute_difference_as_percent_of_the_mean_size": 6.5, "mean_absolute_difference_in_changes_between_members_as_percent_of_their_mean_size": 5.3}, "PBEsol against r²SCAN+rVV10": {"on_each_member's_sign": {"agree": 2, "disagree": 0}, "on_each_pair's_order": {"agree": 1, "disagree": 0}, "mean_difference": 0.276, "mean_absolute_difference_as_percent_of_the_mean_size": 14.3, "mean_absolute_difference_in_changes_between_members_as_percent_of_their_mean_size": 0.3}, "LDA against r²SCAN+rVV10": {"on_each_member's_sign": {"agree": 2, "disagree": 0}, "on_each_pair's_order": {"agree": 1, "disagree": 0}, "mean_difference": -0.0355, "mean_absolute_difference_as_percent_of_the_mean_size": 2.1, "mean_absolute_difference_in_changes_between_members_as_percent_of_their_mean_size": 13.5}, "one-shot HSE06 against r²SCAN+rVV10": {"on_each_member's_sign": {"agree": 2, "disagree": 0}, "on_each_pair's_order": {"agree": 1, "disagree": 0}, "mean_difference": 0.353, "mean_absolute_difference_as_percent_of_the_mean_size": 18.3, "mean_absolute_difference_in_changes_between_members_as_percent_of_their_mean_size": 4.2}}}, {"quantity": "the mean surface stress, in N/m", "methods_and_checks": ["Single points, in VASP unless another code is named, on r²SCAN+rVV10 structures that the learned potential PET-MAD searched, at 0 K with static nuclei. One-shot HSE06 is HSE06's energy and levels on r²SCAN+rVV10's orbitals, without self-consistency. It hasn't been checked against measurements. A search with twice the effort, from another seed, found a lower form, by over 0.02 J/m², in 3 of 34 films with an ending or moved ions that keep their phase. The largest gain was 0.09 J/m², or 8% of their mean surface energy. The records give the forms so found, but a film with no such start may have missed as much."], "members": [{"member": "n = 2", "note": "It lies on another cut of the crystal than the one that breaks the fewest bonds, on which it ended higher or left its phase. Its cut leaves part of a rumpled layer on each face, so each of its layers here joins parts of two. Like films may lie on either cut, and a difference between them can be mainly due to that. The bare film that its change counts from lies on another cut of the crystal, so that change includes rearranging the film from one cut to the other.", "r²SCAN+rVV10": 2.66}, {"member": "n = 4", "r²SCAN+rVV10": -1.8}]}]}